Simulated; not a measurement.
{"formula": "Mg4Ir7Ge6", "space_group": "Im-3m", "property": "Mössbauer parameters", "of": {"nucleus": "193Ir"}, "method": {"name": "r²SCAN", "program": "dft", "known_error": "These runs use's own PAW data, which differ from the ground state's."}, "notes": ["Spin–orbit coupling is left out, which can move the gradients at and beside Ir. In our tests it moved some heavy elements' by next to nothing, and Bi's in Bi₂Se₃ by over half."], "values": {"sites": {"Ir1": {"isomer_shift_mm_per_s": -0.09, "quadrupole_splitting_mm_per_s": 0}, "Ir2": {"isomer_shift_mm_per_s": -0.45, "quadrupole_splitting_mm_per_s": 0.55, "Vzz_1e21_V_per_m2": 3.54, "asymmetry": 0, "Vzz_axis": "along ⟨100⟩"}}, "mean_isomer_shift_mm_per_s": -0.4}, "structure": {"cell": {"a": 8.094}, "sites": [["Mg", "8c", 0.25, 0.25, 0.25], ["Ir", "2a", 0, 0, 0], ["Ir", "12d", 0.25, 0, 0.5], ["Ge", "12e", 0.3095, 0, 0]], "relaxed_in": "r²SCAN", "starting_structure": "a calculated one from the Alexandria database"}, "ground_state": {"method": "r²SCAN", "program": "dft", "energy_above_hull_meV_per_atom": 0, "magnetic_order": "none"}, "notes_on_the_results": {"notes": ["The parameters are for atoms at rest. Velocities are for the γ ray of 73 keV. The splitting has the sign of eQVzz, for the ground level's tabulated quadrupole moment Q of +751 mb (Stone, IAEA, INDC(NDS)-0833, 2021). A site's number counts its element's sites in the structure's order.", "By Löwdin's projections in the DFT code, Ir1's d orbitals hold 8.12 electrons; Ir2's d orbitals hold 8.21 electrons, and dxy + dx²−y² − (dxz + dyz)/2 − dz² is +0.33, with z along the axis of Vzz. These counts move charge from anions to cations, so they compare only between sites with like neighbours, and to about 0.03 electron. A positive imbalance makes Vzz more positive, but uneven p orbitals, which aren't counted, often outweigh it.", "The isomer shift is against Ir metal, from the density at the nucleus by a straight line that is fitted to the measured shifts of 7 sites. So few sites make the known error itself unsure, and five of them are complex ions, which we calculated in salts of our own choice."]}, "run_times": {"this_property": ["r²SCAN single point with electric field gradients (17 atoms, 9×9×9 k-mesh): 57 s on 4 vCPUs (Intel Xeon).", "r²SCAN single point with electric field gradients on a coarser k-mesh as a check (17 atoms, 7×7×7 k-mesh): 53 s on 4 vCPUs (Intel Xeon).", "r²SCAN single point (17 atoms, 7×7×7 k-mesh): 28 s on 4 vCPUs (AMD EPYC).", "Together these used 9.2 vCPU-minutes."]}}